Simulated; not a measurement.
{"formula": "TaPd3", "space_group": "I4/mmm", "property": "relaxed structure and ground state", "method": {"name": "optB88-vdW", "program": "VASP 6.6.1", "in_general": "The crystal is relaxed with density functional theory in VASP, a plane-wave PAW code, using optB88-vdW, a nonlocal van der Waals functional, with spin. DFT starts from a learned potential's guess (PET-MAD or PET-OMat) where that lies near the starting structure, and from the starting structure too where the guess goes far. A few collinear magnetic orders are tried wherever a moment survives, and the relaxation keeps the starting symmetry unless such an order lowers it. All this is at 0 K, for perfectly ordered crystals, without zero-point energy, spin–orbit coupling or a Hubbard U. VASP gives the energies, forces and stresses, and our own optimiser moves the atoms and the cell, with the stress corrected for the finite cutoff."}, "values": {"volume_Å3_per_atom": 15.5, "density_g_per_cm3": 13.39, "formation_energy_eV_per_atom": -0.484, "band_gap_eV": 0.0, "magnetic_order": "none"}, "structure": {"cell": {"a": 3.924, "c": 8.056}, "sites": [["Ta", "2a", 0, 0, 0], ["Pd", "2b", 0, 0, 0.5], ["Pd", "4d", 0, 0.5, 0.25]], "relaxed_in": "optB88-vdW", "starting_structure": "a measured one from the Crystallography Open Database", "before_relaxation": {"space_group": "I4/mmm", "cell": {"a": 3.88, "c": 7.978}, "sites": [["Ta", "2a", 0, 0, 0], ["Pd", "2b", 0, 0, 0.5], ["Pd", "4d", 0, 0.5, 0.25]]}}, "measured": ["Measured at an unlisted temperature: a = 3.880 Å and c = 7.978 Å (Transactions of the Metallurgical Society of AIME 227, 1028, 1963; COD 1523443). The relaxed volume is 3.3% larger."], "notes_on_the_results": {"notes": ["Relaxed TaPd₃: space group I4/mmm, 4 atoms in the primitive cell, 15.50 Å³ per atom, 13.39 g/cm³", "Neighbours: Ta has 12 Pd (4 at 2.77 and 8 at 2.81 Å) [cuboctahedron]. Pd1 has 4 Ta at 2.77 Å and 8 Pd at 2.81 Å [cuboctahedron]. Pd2 has 8 Pd (4 at 2.77 and 4 at 2.81 Å) and 4 Ta at 2.81 Å [cuboctahedron]. The shortest Ta–Ta distance is 3.92 Å.", "Formation energy: −0.484 eV per atom, from bcc Ta (space group Im-3m) and fcc Pd (space group Fm-3m, ferromagnetic in optB88-vdW, unlike the real metal).", "Magnetism: no moments. No lower state came from starting with parallel spins.", "Band gap (optB88-vdW): none, so it is a metal. The density of states at the Fermi level, averaged over about 0.1 eV, is 0.37 per eV per atom."]}, "run_times": {"this_calculation": ["VASP, optB88-vdW single point, 3 runs (4 atoms, light settings): from 21 s (400 k-points) to 39 s (400 k-points, spin-polarised) on 16 vCPUs (Intel Xeon), summing to 84 s.", "The learned potential PET-OMat, finite-difference Hessian to precondition DFT's relaxation, 2 runs (4 atoms): 10 to 12 s each on 4 vCPUs (AMD EPYC).", "VASP, optB88-vdW relaxation, 2 runs (4 atoms, 3 steps): 95 s (400 k-points) and 4.5 min (2,025 k-points) on 16 vCPUs (Intel Xeon).", "VASP, optB88-vdW single point with band energies (4 atoms, 800 k-points, bands at 199 k-points): 58 s on 16 vCPUs (Intel Xeon).", "Together these used 2.3 vCPU-hours."]}}